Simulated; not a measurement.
{"step": "SiCl* → Cl* + Si*", "face": "Rh(211)", "about": "Part of a network of reactions for the thermal atomic layer deposition of Rh on itself. The slab was cut from the crystal at rev-vdW-DF2's lattice (a = 3.811 Å), and is 8.4 Å thick, with its lowest 50% of atoms held. It has (111) terraces three atoms wide, between (100) steps. In rev-vdW-DF2's tests of this slab with Cl, CO and an adatom, a finer k-mesh than the energies' moved an energy of adsorption by up to 0.02 eV (1.3%), a wider cell (where the site was the same) by 0.006 eV (0.4%), and more held layers by 0.03 eV (1.7%), where the percentages are of those energies' mean size. The clean slab has no moment in rev-vdW-DF2, but r²SCAN+rVV10 has a magnetic state that is 2 meV an atom lower, which isn't used.", "method": "Plane-wave PAW DFT in our DFT code. rev-vdW-DF2 made the structures and vibrations, from starts that learned potentials proposed, and r²SCAN+rVV10, optB88-vdW and RPBE are single points on those structures. optB88-vdW is close kin to rev-vdW-DF2, so their agreement shows little, and RPBE has no dispersion, so it binds large fragments too weakly. A star marks what is adsorbed. Each fragment is alone in its cell on a clean face, where a film that grows is crowded and rough. Energies are electronic, with no zero-point energy unless they say so. The slab is Rh72, with its lowest 36 atoms held, in a cell of 1.07 nm² by 25 Å, with a dipole correction. Its k-mesh is 2×2 shifted for structures and 3×3 for energies, which are extrapolated from a Gaussian smearing of 0.2 eV. Each energy had a search for lower electronic states. rev-vdW-DF2's also tested for a magnet, and the other methods have spin only where it found one. Wavenumbers are with the slab held still, so by the reduced mass the stretch of a bond to one of its atoms is too low, by up to about half where that atom is much the lighter. Reactants and products are each at their lowest found, and apart, from runs that aren't among those timed here. Atoms count as bonded within 1.22 times the sum of their covalent radii plus 0.1 Å, and hollows of different stacking aren't told apart.", "search": "The learned potential PET-MAD began 18 scans and 40 guesses with the bonds half made, and refined the lowest, which it also tried at 24 other places. Another learned potential climbed from 32 copies of the lowest tops. DFT tried 2 of the lowest paths, and a lower one may exist. Moves between sites and conformers are taken to be faster than the step. One calculator jumped between all these structures, which is the likely cause of any warning on its trajectory's energy.", "known_errors": ["Against 15 barriers of small molecules on Ru, Rh, Ir and NiAl, derived from measurements (three are those of functionals that match molecular beams, one of them RPBE), the mean absolute error was 0.41 eV (46% of the mean size) in rev-vdW-DF2, 0.50 (55%) in r²SCAN+rVV10, 0.35 (39%) in optB88-vdW and 0.16 (18%) in RPBE. On average rev-vdW-DF2 put the 7 from the gas 0.56 eV (77%) too low, the 5 splittings on the surface 0.29 eV (31%) too low and the 3 recombinations 0.28 eV (22%) too high. In rev-vdW-DF2, 29 differences between them of over 0.2 eV (0.87 on average) were 58% off, and 86% had the right sign. So rev-vdW-DF2 missed our pass mark (0.2 eV and 25%, with differences under 50% off and 85% right in sign). RPBE met it. Trends between faces are barely tested. No measured case had a halogen, a precursor or a large ligand, or was on Mo or a silicide.", "A random 162 steps were searched again on PET-MAD alone, about three times as hard and from another seed. In rev-vdW-DF2 its top was over 0.1 eV lower (about 14% of a typical barrier) in 24, and that much higher in 11. Only 10 of the lower ones were converged saddles that lead to the products, and those were at most 0.5 eV lower.", "As a test of the program alone, VASP made r²SCAN+rVV10 single points on the same structures for 1099 steps of smaller fragments without spin. Its barriers differed from our DFT code's by a mean 0.004 eV (0.6% of their mean size), and by at most 0.03."], "outcome": "The top is a saddle that was converged on DFT's forces, with a negative curvature along its mode. DFT relaxations from its two sides gave the structures before and after it. Those could stop at 0.05 eV/Å, so either may be a shelf and no true minimum.", "top_above_the_reactants_eV": {"rev-vdW-DF2": 0.48, "r²SCAN+rVV10": 0.52, "optB88-vdW": 0.5, "RPBE": 0.67, "range": "0.19 eV, 35% of their mean size (0.04 eV without RPBE)"}, "reaction_energy_eV": {"rev-vdW-DF2": -0.41, "r²SCAN+rVV10": -0.42, "optB88-vdW": -0.4, "RPBE": -0.28, "range": "0.14 eV, 37% of their mean size (0.02 eV without RPBE)", "signs": "agree"}, "rates": {"about": "By transition-state theory, at kT/h over the highest in free energy of the top and the two sides, with no tunnelling, diffusion or count of equivalent paths. Where two fragments meet, a constant is per site, and is to be multiplied by both coverages. The adsorbate's atoms vibrate harmonically on a rigid slab, with imaginary modes and those under 50 cm⁻¹ raised to that, which understates the entropy of what is loosely bound.", "°C": [200, 300, 400], "forward": {"rev-vdW-DF2_zero_point_change_to_the_top_eV": -0.02, "rev-vdW-DF2_prefactor_over_the_top_at_300_°C_per_s": "2.3e+12", "log10_rate_constant_per_s": {"rev-vdW-DF2": [7.4, 8.3, 8.9], "r²SCAN+rVV10": [7.0, 7.9, 8.6], "optB88-vdW": [7.2, 8.1, 8.8], "RPBE": [5.3, 6.6, 7.4], "range": [2.1, 1.7, 1.5], "range_without_RPBE": [0.4, 0.4, 0.3]}}, "backward": {"rev-vdW-DF2_zero_point_change_to_the_top_eV": -0.01, "rev-vdW-DF2_prefactor_over_the_top_at_300_°C_per_s": "4.2e+12", "log10_rate_constant_per_s": {"rev-vdW-DF2": [3.2, 4.8, 6.0], "r²SCAN+rVV10": [2.8, 4.5, 5.7], "optB88-vdW": [3.2, 4.8, 6.0], "RPBE": [2.5, 4.3, 5.6], "range": [0.7, 0.5, 0.4], "range_without_RPBE": [0.4, 0.3, 0.3]}}}, "in_rev-vdW-DF2": {"apart": {"SiCl*": "Si to 5 Rh", "Cl*": "Cl to 2 Rh", "Si*": "Si to 5 Rh"}, "along_the_path": {"before": {"eV_against_the_top_on_the_structures_mesh": -0.46, "parting_Si1–Cl2_Å": 2.08, "bonded": "Si to 5 Rh"}, "top": {"eV_against_the_top_on_the_structures_mesh": 0.0, "parting_Si1–Cl2_Å": 2.81, "bonded": "Si to 5 Rh; Cl to 1 Rh"}, "after": {"eV_against_the_top_on_the_structures_mesh": -0.89, "parting_Si1–Cl2_Å": 5.1, "bonded": "Si to 5 Rh; Cl to 2 Rh"}}, "at_the_top": {"bonds_to_the_slab_Å": {"Si1–Rh(s)": [2.35, 2.35, 2.39, 2.39, 2.74], "Cl2–Rh(s)": [2.38]}, "bader_charge_e": 0.37, "bader_charges_e": {"Si1": 0.82, "Cl2": -0.46}, "work_function_eV": {"clean": 5.15, "with_it": 5.31}, "d_band_centre_of_the_bonded_atoms_when_clean_eV": -1.76, "largest_move_of_a_slab_atom_Å": 0.11, "wavenumbers_cm-1": "124i 28 217 249 263 288", "structure_Å": "Si1 0.00 0.00 0.46; Cl2 1.35 2.10 1.75; Rh(s) -0.86 1.15 -1.40; Rh(s) 1.32 -0.62 -1.39; Rh(s) 1.61 1.94 -0.61; Rh(s) -2.27 -0.62 0.06; Rh(s) -0.14 -2.36 0.06"}}, "run_times": ["a search for a fragment's poses with the learned potential PET-MAD (74 atoms): 131 s on 16 vCPUs (AMD EPYC).", "a search for a step's saddles with the learned potential PET-MAD (74 atoms): 766 s on 16 vCPUs (Intel Xeon).", "rev-vdW-DF2 search for a saddle and its ends in our DFT code, with the learned potential PET-MAD choosing the steps, 2 runs (74 atoms): 596 to 1,330 s each on 16 vCPUs (AMD EPYC, Intel Xeon).", "rev-vdW-DF2 relaxation of a slab in our DFT code (72 atoms): 34 s on 16 vCPUs (AMD EPYC).", "rev-vdW-DF2 single point on a slab in our DFT code, with a search for lower electronic states, 3 runs (72 to 74 atoms): 25 to 1,380 s each on 16 vCPUs (AMD EPYC, Intel Xeon).", "r²SCAN+rVV10 single point on a slab in our DFT code, with a search for lower electronic states, 2 runs (72 to 74 atoms): 122 to 134 s each on 16 vCPUs (AMD EPYC).", "optB88-vdW single point on a slab in our DFT code, with a search for lower electronic states, 2 runs (72 to 74 atoms): 38 to 45 s each on 16 vCPUs (AMD EPYC).", "RPBE single point on a slab in our DFT code, with a search for lower electronic states, 2 runs (72 to 74 atoms): 29 to 100 s each on 16 vCPUs (AMD EPYC, Intel Xeon).", "searches for saddles and their ends with a learned potential, and not DFT (74 atoms): 20 s on one shared H100.", "rev-vdW-DF2 force constants of an adsorbate by finite differences in our DFT code (74 atoms): 207 s on 16 vCPUs (Intel Xeon)."]}